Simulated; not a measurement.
{"series": "Exchange of X in TiX4 with H2O, in the gas", "what_changes": "the ligand X", "about": "These values are gathered from the members' own records, and the series may have further members that aren't given here. A pair of members is compared in the methods that have both. The methods disagree on it if two put it in opposite orders, each by more than any stated margin, and it's otherwise too close to tell if one is within that margin. Signs are counted likewise. A percentage is null where the mean size is within the margin. Agreement between methods doesn't show that they're right.", "quantities": [{"quantity": "the reaction's enthalpy at 298 K, in kJ/mol", "methods_and_checks": ["Single points, in Gaussian bases, on PBE0-D3(BJ) structures, with shared vibrational and spin–orbit terms. CCSD(T) is in a triple-zeta basis, with MP2's correction to quadruple zeta. A member may never have been made. The check that follows covers only the members that are marked as within it. On 30 measured exchange enthalpies (nearly all the mean, per ligand, of replacing all of a centre's halides, methyls or hydrides with HF or water), ωB97M-V is off by a mean of 5 kJ/mol (11%), and passes the marks that were set beforehand."], "members": [{"member": "TiH4 (X = H)", "ωB97M-V": -193.3, "PBE0-D3(BJ)": -192.9, "r²SCAN-D4": -208.5, "ωB97M(2)": -206.9, "CCSD(T)": -203.9}, {"member": "TiMe4 (X = Me)", "ωB97M-V": -178.0, "PBE0-D3(BJ)": -173.3, "r²SCAN-D4": -181.2, "ωB97M(2)": -184.3, "CCSD(T)": -181.2}, {"member": "TiEt4 (X = Et)", "ωB97M-V": -182.5, "PBE0-D3(BJ)": -176.9, "r²SCAN-D4": -184.7, "ωB97M(2)": -186.9, "CCSD(T)": -182.6}, {"member": "TiF4 (X = F)", "ωB97M-V": 39.2, "PBE0-D3(BJ)": 38.2, "r²SCAN-D4": 43.1, "ωB97M(2)": 39.9, "CCSD(T)": 33.9}, {"member": "TiCl4 (X = Cl)", "ωB97M-V": 5.3, "PBE0-D3(BJ)": 13.2, "r²SCAN-D4": 11.7, "ωB97M(2)": 12.1, "CCSD(T)": 10.8}, {"member": "TiBr4 (X = Br)", "ωB97M-V": 4.3, "PBE0-D3(BJ)": 16.4, "r²SCAN-D4": 13.4, "ωB97M(2)": 22.7, "CCSD(T)": 16.5}, {"member": "TiI4 (X = I)", "ωB97M-V": -8.3, "PBE0-D3(BJ)": 9.9, "r²SCAN-D4": 3.9, "ωB97M(2)": 24.3, "CCSD(T)": 11.7}, {"member": "Ti(NMe2)4 (X = NMe2, dimethylamido)", "ωB97M-V": -52.5, "PBE0-D3(BJ)": -47.5, "r²SCAN-D4": -52.8, "ωB97M(2)": -49.3, "CCSD(T)": -43.9}, {"member": "Ti(NEtMe)4 (X = NEtMe, ethylmethylamido)", "ωB97M-V": -53.7, "PBE0-D3(BJ)": -49.0, "r²SCAN-D4": -55.9, "ωB97M(2)": -50.8}, {"member": "Ti(NEt2)4 (X = NEt2, diethylamido)", "ωB97M-V": -64.1, "PBE0-D3(BJ)": -60.9, "r²SCAN-D4": -69.6, "ωB97M(2)": -62.4}, {"member": "Ti(OMe)4 (X = OMe, methoxo)", "ωB97M-V": 8.9, "PBE0-D3(BJ)": 11.2, "r²SCAN-D4": 11.6, "ωB97M(2)": 11.7, "CCSD(T)": 13.1}, {"member": "Ti(OEt)4 (X = OEt, ethoxo)", "ωB97M-V": 8.2, "PBE0-D3(BJ)": 11.6, "r²SCAN-D4": 10.6, "ωB97M(2)": 11.9, "CCSD(T)": 13.9}, {"member": "Ti(OiPr)4 (X = OiPr, isopropoxo)", "ωB97M-V": 15.0, "PBE0-D3(BJ)": 16.8, "r²SCAN-D4": 15.8, "ωB97M(2)": 18.5}, {"member": "Ti(OtBu)4 (X = OtBu, tert-butoxo)", "ωB97M-V": 18.0, "PBE0-D3(BJ)": 19.4, "r²SCAN-D4": 17.7, "ωB97M(2)": 21.9}], "agreement": {"margin": 4.0, "all methods": {"on_each_member's_sign": {"agree": 13, "disagree": 1}, "on_each_pair's_order": {"agree": 73, "disagree": 6, "too_close_to_tell": 12}}, "PBE0-D3(BJ) against ωB97M-V": {"on_each_member's_sign": {"agree": 13, "disagree": 1}, "on_each_pair's_order": {"agree": 76, "disagree": 1, "too_close_to_tell": 14}, "mean_difference": 4.98, "mean_absolute_difference_as_percent_of_the_mean_size": 8.6, "mean_absolute_difference_in_changes_between_members_as_percent_of_their_mean_size": 6.1}, "r²SCAN-D4 against ωB97M-V": {"on_each_member's_sign": {"agree": 13, "disagree": 0, "too_close_to_tell": 1}, "on_each_pair's_order": {"agree": 81, "disagree": 0, "too_close_to_tell": 10}, "mean_difference": 0.614, "mean_absolute_difference_as_percent_of_the_mean_size": 8.0, "mean_absolute_difference_in_changes_between_members_as_percent_of_their_mean_size": 8.5}, "ωB97M(2) against ωB97M-V": {"on_each_member's_sign": {"agree": 13, "disagree": 1}, "on_each_pair's_order": {"agree": 74, "disagree": 6, "too_close_to_tell": 11}, "mean_difference": 3.99, "mean_absolute_difference_as_percent_of_the_mean_size": 12.6, "mean_absolute_difference_in_changes_between_members_as_percent_of_their_mean_size": 12.6}, "CCSD(T) against ωB97M-V": {"on_each_member's_sign": {"agree": 9, "disagree": 1}, "on_each_pair's_order": {"agree": 35, "disagree": 0, "too_close_to_tell": 10}, "mean_difference": 3.7, "mean_absolute_difference_as_percent_of_the_mean_size": 11.1, "mean_absolute_difference_in_changes_between_members_as_percent_of_their_mean_size": 10.5}}}, {"quantity": "the saddle point's enthalpy over the separate reactants at 298 K, in kJ/mol", "methods_and_checks": ["Single points, in Gaussian bases, on PBE0-D3(BJ) structures, with shared vibrational and spin–orbit terms. CCSD(T) is in a triple-zeta basis, with MP2's correction to quadruple zeta. A member may never have been made. The check that follows covers only the members that are marked as within it. A check on 9 measured activation energies (of β-hydride elimination from alkyls of B, Al and Ga, and of the decay of SiH4, Si2H6 and GeH4) missed its marks, as only 5 gave a saddle in PBE0. With ωB97M-V added for such saddles, 9 of the same cases give one, and ωB97M-V is off by a mean of 10 kJ/mol (6.3%), and most on Si2H6, whose saddle lies under its products. Its changes between like molecules are 83% off, and too few are clear for a verdict. Any complex of the two reactants isn't calculated here. Where a Lewis acid meets a base such as NH3 or H2O, the barrier from their complex can be higher by 100 kJ/mol or more."], "members": [{"member": "TiH4 (X = H)", "note": "The saddle lies below the separate reactants, which first bind to each other.", "ωB97M-V": -50.0, "PBE0-D3(BJ)": -64.3, "r²SCAN-D4": -74.0, "ωB97M(2)": -59.5, "CCSD(T)": -60.2}, {"member": "TiMe4 (X = Me)", "ωB97M-V": 12.8, "PBE0-D3(BJ)": 5.0, "r²SCAN-D4": -1.9, "ωB97M(2)": 8.6, "CCSD(T)": 7.6}, {"member": "TiEt4 (X = Et)", "ωB97M-V": 9.7, "PBE0-D3(BJ)": 3.6, "r²SCAN-D4": -4.4, "ωB97M(2)": 4.7, "CCSD(T)": 4.8}, {"member": "TiF4 (X = F)", "note": "In enthalpy the saddle lies below the separate products, so parting those takes more than this barrier.", "ωB97M-V": 33.7, "PBE0-D3(BJ)": 30.9, "r²SCAN-D4": 23.3, "ωB97M(2)": 35.5, "CCSD(T)": 29.7}, {"member": "TiCl4 (X = Cl)", "ωB97M-V": 40.9, "PBE0-D3(BJ)": 36.2, "r²SCAN-D4": 30.3, "ωB97M(2)": 46.2, "CCSD(T)": 44.6}, {"member": "TiBr4 (X = Br)", "ωB97M-V": 43.3, "PBE0-D3(BJ)": 39.3, "r²SCAN-D4": 33.8, "ωB97M(2)": 55.7, "CCSD(T)": 49.1}, {"member": "TiI4 (X = I)", "ωB97M-V": 42.1, "PBE0-D3(BJ)": 37.8, "r²SCAN-D4": 31.7, "ωB97M(2)": 62.7, "CCSD(T)": 50.9}, {"member": "Ti(NMe2)4 (X = NMe2, dimethylamido)", "ωB97M-V": 4.4, "PBE0-D3(BJ)": -0.7, "r²SCAN-D4": -7.1, "ωB97M(2)": 1.4, "CCSD(T)": 1.0}, {"member": "Ti(NEtMe)4 (X = NEtMe, ethylmethylamido)", "ωB97M-V": 2.2, "PBE0-D3(BJ)": 2.6, "r²SCAN-D4": -4.7, "ωB97M(2)": 2.0}, {"member": "Ti(NEt2)4 (X = NEt2, diethylamido)", "ωB97M-V": 1.3, "PBE0-D3(BJ)": 0.2, "r²SCAN-D4": -7.6, "ωB97M(2)": -1.1}, {"member": "Ti(OMe)4 (X = OMe, methoxo)", "note": "In enthalpy the saddle lies below the separate products, so parting those takes more than this barrier.", "ωB97M-V": 8.6, "PBE0-D3(BJ)": 6.3, "r²SCAN-D4": -3.5, "ωB97M(2)": 7.9, "CCSD(T)": 5.7}, {"member": "Ti(OEt)4 (X = OEt, ethoxo)", "ωB97M-V": 8.7, "PBE0-D3(BJ)": 7.4, "r²SCAN-D4": -2.0, "ωB97M(2)": 8.3, "CCSD(T)": 7.3}, {"member": "Ti(OiPr)4 (X = OiPr, isopropoxo)", "note": "In enthalpy the saddle lies below the separate products, so parting those takes more than this barrier.", "ωB97M-V": 13.9, "PBE0-D3(BJ)": 13.1, "r²SCAN-D4": 3.8, "ωB97M(2)": 12.9}, {"member": "Ti(OtBu)4 (X = OtBu, tert-butoxo)", "ωB97M-V": 21.6, "PBE0-D3(BJ)": 21.8, "r²SCAN-D4": 14.0, "ωB97M(2)": 23.1}], "agreement": {"margin": 4.0, "all methods": {"on_each_member's_sign": {"agree": 6, "disagree": 2, "too_close_to_tell": 6}, "on_each_pair's_order": {"agree": 71, "disagree": 0, "too_close_to_tell": 20}}, "PBE0-D3(BJ) against ωB97M-V": {"on_each_member's_sign": {"agree": 10, "disagree": 0, "too_close_to_tell": 4}, "on_each_pair's_order": {"agree": 74, "disagree": 0, "too_close_to_tell": 17}, "mean_difference": -3.86, "mean_absolute_difference_as_percent_of_the_mean_size": 18.8, "mean_absolute_difference_in_changes_between_members_as_percent_of_their_mean_size": 16.5}, "r²SCAN-D4 against ωB97M-V": {"on_each_member's_sign": {"agree": 6, "disagree": 2, "too_close_to_tell": 6}, "on_each_pair's_order": {"agree": 71, "disagree": 0, "too_close_to_tell": 20}, "mean_difference": -11.5, "mean_absolute_difference_as_percent_of_the_mean_size": 55.1, "mean_absolute_difference_in_changes_between_members_as_percent_of_their_mean_size": 16.2}, "ωB97M(2) against ωB97M-V": {"on_each_member's_sign": {"agree": 11, "disagree": 0, "too_close_to_tell": 3}, "on_each_pair's_order": {"agree": 76, "disagree": 0, "too_close_to_tell": 15}, "mean_difference": 1.09, "mean_absolute_difference_as_percent_of_the_mean_size": 23.2, "mean_absolute_difference_in_changes_between_members_as_percent_of_their_mean_size": 31.5}, "CCSD(T) against ωB97M-V": {"on_each_member's_sign": {"agree": 9, "disagree": 0, "too_close_to_tell": 1}, "on_each_pair's_order": {"agree": 35, "disagree": 0, "too_close_to_tell": 10}, "mean_difference": -1.37, "mean_absolute_difference_as_percent_of_the_mean_size": 19.8, "mean_absolute_difference_in_changes_between_members_as_percent_of_their_mean_size": 22.3}}}]}